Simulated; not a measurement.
{"formula": "ZnBeS2", "space_group": "Cm", "property": "spin–orbit splittings at the band edges", "method": {"name": "r²SCAN with spin–orbit coupling", "program": "dft", "known_error": "In our tests on 11 semiconductors with no atom heavier than tellurium, r²SCAN's split-off energies were typically 5% under the measured ones (in Carrier and Wei, arXiv:cond-mat/0403409), while its gaps are usually too narrow, and its spin splittings have had only one test against measurement (Sakano et al., arXiv:1205.3005)."}, "notes": ["The bands, and so the gap, were made self-consistent with spin–orbit coupling, with no atom moved.", "Coordinates of k are in the reciprocal axes of the conventional cell.", "The remaining notes are on the crystal's structure and ground state.", "The gap in r²SCAN is typically 20 to 30% too narrow, by our tests."], "structure": {"cell": {"a": 11.983, "b": 3.611, "c": 6.317, "beta": 99.55}, "sites": [["Zn", "2a", 0, 0, 0], ["Zn", "2a", 0.2434, 0, 0.7345], ["Be", "2a", 0.4926, 0, 0.4851], ["Be", "2a", 0.7488, 0, 0.2483], ["S", "2a", 0.1962, 0, 0.0763], ["S", "2a", 0.4392, 0, 0.7849], ["S", "2a", 0.6717, 0, 0.5272], ["S", "2a", 0.9284, 0, 0.3209]], "relaxed_in": "r²SCAN", "starting_structure": "a calculated one from the Alexandria database"}, "values": {"r²SCAN_gap_without_the_coupling_eV": 3.49, "r²SCAN_gap_with_the_coupling_eV": 3.49, "valence_top_at": "Γ", "conduction_bottom_at": "zone-boundary point k = (0.5, 0.5, −0.5)", "valence_spin_splitting_meV": 0, "valence_spin_splitting_coefficient_α_eV_Å": 0.08, "conduction_spin_splitting_meV": 0, "conduction_spin_splitting_coefficient_α_eV_Å": "under 0.05"}, "ground_state": {"method": "r²SCAN", "program": "dft", "energy_above_hull_meV_per_atom": 23, "magnetic_order": "none"}, "notes_on_the_results": {"notes": ["Without the coupling, the valence edge at Γ has three levels within 239 meV. With it, the second pair of levels there lies 168 meV lower than the first, and the third 255 meV lower. The closest fit to one threefold level has a split-off energy of 73 meV. That doesn't count as a value, since unrelated levels can fit an energy so far under their spread by chance.", "Without the coupling, the conduction edge isn't a threefold level that lies clear of the other bands, so it gets no split-off energy.", "Spins at the valence edge: the band's two branches lie within 1 meV of each other. Near Γ they part by 2αk, with a linear coefficient α of 0.08 eV Å along [0 1 0] and next to nothing across it. The spins keep mostly to one axis, roughly along [3 0 1]. Their component along it makes up 99% of their squared length, with each direction of k weighted by its splitting squared. Rashba's pattern makes up 45% of the spins' squared length, with the same weights.", "Spins at the conduction edge: the band's two branches lie within 1 meV of each other. Near the zone-boundary point k = (0.5, 0.5, −0.5) they have no splitting that is linear in k, or one with a coefficient under 0.05 eV Å. The fit gives about 0.026, which is too small to be resolved here."]}, "run_times": {"this_property": ["r²SCAN+SOC single point with band energies (8 atoms, 80 k-points, with a search for the band edges over many further k-points): 26 s on 16 vCPUs (AMD EPYC)."]}}